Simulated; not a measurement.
{"material": "Zr₃Cu₄Si₂ on CdSe(0001)", "family": "metallic compounds on III–V and II–VI semiconductors", "design": {"semiconductor": "CdSe", "face": "(0001)", "contact": "Zr3Cu4Si2"}, "name": "Zr₃Cu₄Si₂ on CdSe(0001)", "semiconductor": "CdSe", "semiconductor_face": "(0001)", "contact": "Zr3Cu4Si2", "contact_structure": "relaxed from COD 1539121", "contact_space_group": "P-62m", "spin": "none, so any magnetic order is left out", "terminating_element": null, "segregated_element": null, "method": "Periodic cells of alternating semiconductor and contact, each with two interfaces and its own orientation of the contact, which takes the strain. The learned potential PET-MAD chose each cell's endings and arrangement. Our DFT code then relaxed all but the semiconductor's middle in r²SCAN (PAW, 480 eV). A barrier joins r²SCAN's Fermi level to the bulk's HSE06 band edges through the electrostatic potential in that middle, with spin–orbit coupling in the valence edge. It is the named face's, and the interface energy is the mean of that face's and the opposite one's. The interface energy is against the bulk semiconductor and the strained contact, whose strain energy is the learned potential's, at the chemical potentials given, which are in the middle of any range that is left free, and against the pure element for any added atoms. That with no reservoir has each cell at the potentials that favour it least, of those that the two crystals allow. A relaxation has settled once its forces are under 0.12 eV/Å and the next step promises under 0.03 eV, or once they are under 0.35 eV/Å and two steps have gained under 0.03 eV.", "check_against_measurements": {"summary": "This method failed its comparison with measurements on such contacts. Against 47 published barriers of cleanly laid contacts on III–V crystals, nearly all pure metals and two on an antimony-covered face, it was 0.30 eV off (root mean square), and 0.19 eV too low on average. The difference between two contacts on one crystal was 0.22 eV off, which is worse than the 0.17 eV of predicting none, though the difference between two semiconductors under one metal did beat that. These compounds, the ordered alloys and interface energies are unchecked. So these values are this method's, and aren't known to be a real contact's.", "properties": {}}, "notes": ["on this polar face the barrier is rough, as the potential's slope in the semiconductor's middle is followed in a straight line to the face", "every interface is clean and at 0 K; the search lets the outer 3 to 4 Å of each crystal mix, which for a reactive metal can take up most or all of the contact, as that may be only 11 Å thick", "the search is short and can miss the lowest arrangement, and the barriers have no image lowering or band bending", "the k-mesh is shifted to leave out the zone's centre, so states at a band's very edge aren't sampled; a negative barrier means that the Fermi level lies in the band, and its size is rough", "VASP supplied the band edges' small steps from the k-mesh to the true extrema, and the spin–orbit shift", "the search could add or remove outer atoms, so the element that meets the contact needn't be the one that usually ends this face", "the comparison with measurements above has no II–VI crystal; in a separate one, electron barriers on ZnS, ZnTe and CdTe were nearly 0.4 eV too low"], "caution": "Some of these results are doubtful; see the notes after them.", "electron_barrier_eV": -0.43, "hole_barrier_eV": 1.85, "hse06_band_gap_eV": 1.41, "interface_energy_J_per_m2": -0.26, "interface_energy_with_no_reservoir_J_per_m2": 1.1, "values_are": "means over the cells", "cells_without_a_result": 0, "barrier_standard_error_eV": 0.2, "barrier_standard_error_is": "from these cells' scatter", "chemical_potentials_against_the_elements_eV": {"Cd": -0.76, "Se": -0.76, "Zr": -0.57, "Cu": -0.42, "Si": -0.85}, "cells": [{"contact_face": "(10-10)", "contact_strains_percent": [3.0, -5.7], "area_angstrom2": 49.1, "formula": "Cd21Cu16Se25Si8Zr18", "electron_barrier_eV": -0.24, "hole_barrier_eV": 1.65, "interface_energy_J_per_m2": -0.38, "rough_electron_barrier_at_the_opposite_face_eV": -0.05, "depth_of_the_deepest_atom_whose_bonding_differs_from_the_bulks_angstrom": 4.0, "k_mesh": [4, 4, 1], "largest_force_eV_per_angstrom": 0.053, "relaxation_settled": true, "thickest_mixed_layer_angstrom": 0.9, "contact_atoms": 42, "contact_atoms_over_3.6_angstrom_from_the_semiconductors": 28, "structure_from_the_learned_potential": {"lattice_angstrom": [[0.0, 7.528, 0.0], [-6.519, -3.764, 0.0], [-3.182, -4.871, 40.728]], "species": ["Cu", "Cu", "Si", "Si", "Zr", "Zr", "Zr", "Zr", "Se", "Se", "Zr", "Zr", "Se", "Cd", "Cd", "Cd", "Se", "Se", "Se", "Cd", "Cd", "Cd", "Se", "Se", "Se", "Cd", "Cd", "Cd", "Se", "Se", "Se", "Cd", "Cd", "Cd", "Se", "Se", "Se", "Cd", "Cd", "Cd", "Se", "Se", "Se", "Cd", "Cd", "Cd", "Se", "Se", "Se", "Cd", "Cd", "Cd", "Se", "Se", "Se", "Se", "Zr", "Zr", "Zr", "Zr", "Si", "Si", "Cu", "Cu", "Zr", "Zr", "Cu", "Cu", "Cu", "Cu", "Cu", "Cu", "Si", "Si", "Zr", "Zr", "Zr", "Zr", "Si", "Si", "Cu", "Cu", "Zr", "Zr", "Cu", "Cu", "Cu", "Cu"], "cartesian_positions_angstrom": [[-4.372, 3.947, -17.342], [-1.132, 5.822, -17.331], [-3.178, 1.87, -16.628], [-6.454, -0.006, -16.615], [-0.581, 1.158, -16.358], [-3.867, -0.737, -16.341], [-5.511, 2.159, -15.354], [-2.262, 4.022, -15.303], [-1.585, -0.898, -14.798], [-4.841, -2.768, -14.694], [-2.81, 1.258, -13.887], [-6.12, -0.63, -13.873], [-5.271, 1.675, -12.72], [-2.184, 3.901, -12.149], [-0.626, 0.788, -11.829], [-3.544, -0.631, -11.656], [-2.178, 3.792, -9.44], [0.002, -0.007, -9.342], [-4.358, -0.043, -9.17], [-6.582, -1.286, -8.4], [-2.135, 6.258, -8.373], [-4.31, 2.522, -8.44], [-6.519, -1.255, -5.757], [-2.173, 6.273, -5.757], [-4.346, 2.509, -5.757], [-4.346, 0.0, -4.877], [0.0, 0.0, -4.877], [-2.173, 3.764, -4.877], [-4.346, 0.0, -2.212], [0.0, 0.0, -2.212], [-2.173, 3.764, -2.212], [-6.519, -1.255, -1.332], [-2.173, 6.273, -1.332], [-4.346, 2.509, -1.332], [-6.519, -1.255, 1.332], [-2.173, 6.273, 1.332], [-4.346, 2.509, 1.332], [-4.346, 0.0, 2.212], [0.0, 0.0, 2.212], [-2.173, 3.764, 2.212], [-4.346, 0.0, 4.877], [0.0, 0.0, 4.877], [-2.173, 3.764, 4.877], [-6.519, -1.255, 5.757], [-2.173, 6.273, 5.757], [-4.346, 2.509, 5.757], [-6.333, -1.19, 8.375], [-2.216, 6.247, 8.592], [-4.222, 2.653, 8.382], [-6.513, -3.738, 8.828], [-1.898, 3.721, 9.522], [-4.233, 0.27, 9.538], [-2.821, 2.052, 11.502], [-6.125, 0.28, 11.523], [-6.293, -3.102, 12.613], [-3.061, -1.223, 12.694], [-3.743, 3.728, 13.217], [-0.488, 5.667, 13.265], [-2.14, 1.036, 14.011], [-5.456, -0.855, 14.004], [-4.717, 1.69, 14.684], [-1.481, 3.584, 14.688], [-5.926, 3.799, 15.144], [-2.693, 5.672, 15.15], [-6.691, 1.336, 16.518], [-3.441, 3.225, 16.523], [-3.939, 0.338, 16.464], [-0.693, 2.222, 16.46], [-1.506, -0.112, 16.416], [-4.784, -1.984, 16.42], [-5.968, 3.841, 17.925], [-2.71, 5.724, 17.915], [-4.737, 1.71, 18.374], [-1.48, 3.594, 18.371], [-2.136, 0.968, 18.758], [-5.399, -0.913, 18.76], [-0.517, 5.69, 19.835], [-3.774, 3.807, 19.84], [-6.376, -2.983, 20.253], [-3.116, -1.1, 20.248], [-1.061, 2.868, 20.66], [-4.32, 0.987, 20.664], [-1.79, 0.363, 22.149], [-5.048, -1.515, 22.142], [-5.577, 3.163, 22.128], [-2.322, 5.047, 22.13], [-3.117, 2.664, 22.095], [-6.383, 0.79, 22.09]]}, "structure_relaxed_in_r2scan": {"lattice_angstrom": [[0.0, 7.528, 0.0], [-6.519, -3.764, 0.0], [-3.163, -4.893, 40.73]], "species": ["Cu", "Cu", "Si", "Si", "Zr", "Zr", "Zr", "Zr", "Se", "Se", "Zr", "Zr", "Se", "Cd", "Cd", "Cd", "Se", "Se", "Se", "Cd", "Cd", "Cd", "Se", "Se", "Se", "Cd", "Cd", "Cd", "Se", "Se", "Se", "Cd", "Cd", "Cd", "Se", "Se", "Se", "Cd", "Cd", "Cd", "Se", "Se", "Se", "Cd", "Cd", "Cd", "Se", "Se", "Se", "Cd", "Cd", "Cd", "Se", "Se", "Se", "Se", "Zr", "Zr", "Zr", "Zr", "Si", "Si", "Cu", "Cu", "Zr", "Zr", "Cu", "Cu", "Cu", "Cu", "Cu", "Cu", "Si", "Si", "Zr", "Zr", "Zr", "Zr", "Si", "Si", "Cu", "Cu", "Zr", "Zr", "Cu", "Cu", "Cu", "Cu"], "cartesian_positions_angstrom": [[-4.4, 3.98, -17.332], [-1.151, 5.853, -17.325], [-3.183, 1.887, -16.628], [-6.465, 0.008, -16.623], [-0.614, 1.19, -16.378], [-3.89, -0.698, -16.368], [-5.503, 2.157, -15.34], [-2.268, 4.029, -15.305], [-1.588, -0.891, -14.824], [-4.857, -2.754, -14.761], [-2.804, 1.262, -13.927], [-6.112, -0.586, -13.896], [-5.26, 1.682, -12.698], [-2.19, 3.875, -12.134], [-0.636, 0.716, -11.863], [-3.482, -0.721, -11.677], [-2.164, 3.784, -9.418], [0.012, -0.014, -9.332], [-4.355, -0.047, -9.195], [-6.563, -1.291, -8.411], [-2.144, 6.261, -8.387], [-4.309, 2.509, -8.452], [-6.519, -1.255, -5.757], [-2.173, 6.273, -5.757], [-4.346, 2.509, -5.757], [-4.346, 0.0, -4.877], [0.0, 0.0, -4.877], [-2.173, 3.764, -4.877], [-4.346, 0.0, -2.212], [0.0, 0.0, -2.212], [-2.173, 3.764, -2.212], [-6.519, -1.255, -1.332], [-2.173, 6.273, -1.332], [-4.346, 2.509, -1.332], [-6.519, -1.255, 1.332], [-2.173, 6.273, 1.332], [-4.346, 2.509, 1.332], [-4.346, 0.0, 2.212], [0.0, 0.0, 2.212], [-2.173, 3.764, 2.212], [-4.346, 0.0, 4.877], [0.0, 0.0, 4.877], [-2.173, 3.764, 4.877], [-6.519, -1.255, 5.757], [-2.173, 6.273, 5.757], [-4.346, 2.509, 5.757], [-6.327, -1.207, 8.357], [-2.212, 6.233, 8.573], [-4.211, 2.642, 8.361], [-6.502, -3.755, 8.818], [-1.877, 3.706, 9.554], [-4.221, 0.259, 9.549], [-2.84, 2.052, 11.498], [-6.124, 0.273, 11.496], [-6.314, -3.075, 12.636], [-3.071, -1.206, 12.69], [-3.759, 3.747, 13.192], [-0.486, 5.679, 13.223], [-2.166, 1.063, 14.063], [-5.467, -0.826, 14.052], [-4.736, 1.72, 14.697], [-1.494, 3.616, 14.694], [-5.924, 3.813, 15.18], [-2.685, 5.692, 15.176], [-6.699, 1.326, 16.527], [-3.445, 3.215, 16.529], [-3.936, 0.338, 16.478], [-0.687, 2.221, 16.472], [-1.494, -0.108, 16.423], [-4.767, -1.978, 16.423], [-5.959, 3.852, 17.923], [-2.702, 5.735, 17.918], [-4.74, 1.711, 18.375], [-1.482, 3.591, 18.374], [-2.14, 0.966, 18.769], [-5.397, -0.915, 18.769], [-0.511, 5.69, 19.832], [-3.771, 3.808, 19.839], [-6.374, -2.988, 20.261], [-3.112, -1.107, 20.264], [-1.062, 2.877, 20.674], [-4.325, 0.99, 20.676], [-1.794, 0.352, 22.166], [-5.064, -1.516, 22.156], [-5.555, 3.152, 22.12], [-2.305, 5.031, 22.123], [-3.107, 2.654, 22.098], [-6.372, 0.79, 22.095]]}}, {"contact_face": "(11-20)", "contact_strains_percent": [-0.9, -5.7], "area_angstrom2": 81.8, "formula": "Cd34Cu34Se41Si16Zr30", "electron_barrier_eV": -0.63, "hole_barrier_eV": 2.04, "interface_energy_J_per_m2": -0.15, "rough_electron_barrier_at_the_opposite_face_eV": 0.47, "depth_of_the_deepest_atom_whose_bonding_differs_from_the_bulks_angstrom": 3.4, "k_mesh": [4, 4, 1], "largest_force_eV_per_angstrom": 0.094, "relaxation_settled": true, "thickest_mixed_layer_angstrom": 0.0, "contact_atoms": 80, "contact_atoms_over_3.6_angstrom_from_the_semiconductors": 59, "structure_from_the_learned_potential": {"lattice_angstrom": [[0.0, 7.528, 0.0], [-10.865, -3.764, 0.0], [2.301, -1.367, 41.062]], "species": ["Cu", "Cu", "Cu", "Cu", "Cu", "Cu", "Si", "Si", "Cu", "Si", "Si", "Cu", "Zr", "Zr", "Zr", "Zr", "Zr", "Zr", "Cu", "Cu", "Se", "Se", "Se", "Se", "Se", "Cd", "Cd", "Cd", "Cd", "Se", "Se", "Se", "Se", "Se", "Cd", "Cd", "Cd", "Cd", "Cd", "Se", "Se", "Se", "Se", "Se", "Cd", "Cd", "Cd", "Cd", "Cd", "Se", "Se", "Se", "Se", "Se", "Cd", "Cd", "Cd", "Cd", "Cd", "Se", "Se", "Se", "Se", "Se", "Cd", "Cd", "Cd", "Cd", "Cd", "Se", "Se", "Se", "Se", "Se", "Cd", "Cd", "Cd", "Cd", "Cd", "Se", "Se", "Se", "Se", "Se", "Cd", "Cd", "Cd", "Cd", "Cd", "Se", "Se", "Se", "Se", "Se", "Se", "Zr", "Zr", "Zr", "Zr", "Zr", "Zr", "Cu", "Cu", "Cu", "Cu", "Cu", "Cu", "Si", "Cu", "Si", "Cu", "Si", "Si", "Zr", "Zr", "Zr", "Zr", "Zr", "Zr", "Cu", "Cu", "Cu", "Cu", "Cu", "Cu", "Cu", "Cu", "Si", "Si", "Si", "Si", "Zr", "Zr", "Zr", "Zr", "Zr", "Zr", "Cu", "Cu", "Cu", "Cu", "Cu", "Cu", "Cu", "Cu", "Si", "Si", "Si", "Si", "Zr", "Zr", "Zr", "Zr", "Zr", "Zr"], "cartesian_positions_angstrom": [[-5.584, 1.801, -17.384], [-5.578, 5.596, -17.379], [-1.489, 5.578, -16.622], [-9.635, 1.817, -16.614], [-9.656, -1.937, -16.588], [-1.504, 1.822, -16.595], [-3.724, 5.609, -15.812], [-3.785, 1.792, -15.808], [-0.146, 7.438, -15.783], [-7.395, -1.926, -15.776], [-7.38, 1.812, -15.774], [-0.119, 3.734, -15.752], [-5.578, 3.738, -15.133], [-5.553, -0.092, -14.987], [-2.417, 3.624, -14.448], [-2.339, -0.022, -14.404], [-8.826, 3.694, -14.406], [-8.764, -0.065, -14.275], [-0.132, 1.833, -14.175], [-0.352, 5.576, -14.052], [-4.644, 4.191, -12.739], [-6.549, 0.17, -12.572], [-9.171, -2.02, -12.505], [-2.041, 1.862, -12.483], [-9.264, 1.866, -12.492], [-4.045, -0.512, -11.939], [-0.313, 7.462, -11.746], [-6.637, 2.722, -11.72], [-1.805, 4.884, -11.768], [-6.573, 3.71, -9.298], [-2.128, 3.873, -9.337], [-4.353, -0.008, -9.352], [-0.011, 0.044, -9.179], [-8.68, -0.001, -9.468], [-10.761, -1.123, -8.417], [-6.617, -1.195, -8.439], [-8.716, 2.359, -8.394], [-2.206, 6.336, -8.356], [-4.33, 2.549, -8.454], [-10.865, -1.255, -5.757], [-6.519, -1.255, -5.757], [-8.692, 2.509, -5.757], [-2.173, 6.273, -5.757], [-4.346, 2.509, -5.757], [-8.692, 0.0, -4.877], [-4.346, 0.0, -4.877], [-6.519, 3.764, -4.877], [0.0, 0.0, -4.877], [-2.173, 3.764, -4.877], [-8.692, 0.0, -2.212], [-4.346, 0.0, -2.212], [-6.519, 3.764, -2.212], [0.0, 0.0, -2.212], [-2.173, 3.764, -2.212], [-10.865, -1.255, -1.332], [-6.519, -1.255, -1.332], [-8.692, 2.509, -1.332], [-2.173, 6.273, -1.332], [-4.346, 2.509, -1.332], [-10.865, -1.255, 1.332], [-6.519, -1.255, 1.332], [-8.692, 2.509, 1.332], [-2.173, 6.273, 1.332], [-4.346, 2.509, 1.332], [-8.692, 0.0, 2.212], [-4.346, 0.0, 2.212], [-6.519, 3.764, 2.212], [0.0, 0.0, 2.212], [-2.173, 3.764, 2.212], [-8.692, 0.0, 4.877], [-4.346, 0.0, 4.877], [-6.519, 3.764, 4.877], [0.0, 0.0, 4.877], [-2.173, 3.764, 4.877], [-10.865, -1.255, 5.757], [-6.519, -1.255, 5.757], [-8.692, 2.509, 5.757], [-2.173, 6.273, 5.757], [-4.346, 2.509, 5.757], [-10.788, -1.248, 8.428], [-6.599, -1.248, 8.426], [-8.697, 2.506, 8.537], [-2.232, 6.285, 8.433], [-4.291, 2.521, 8.433], [-2.083, 3.765, 9.171], [-4.44, 0.001, 9.174], [-6.478, 3.788, 9.292], [-0.052, 0.026, 9.3], [-8.692, 0.009, 9.53], [-5.159, 4.213, 11.794], [-1.377, 0.447, 11.798], [-5.09, 0.433, 11.862], [-1.447, 4.197, 11.867], [-8.7, -1.311, 12.013], [-8.698, 2.37, 12.171], [-3.265, 2.326, 12.727], [-3.275, 6.089, 12.729], [-0.13, 2.32, 13.466], [-6.405, -1.441, 13.466], [-0.164, 6.123, 13.475], [-6.368, 2.362, 13.476], [-8.699, 0.462, 13.752], [-8.698, 4.21, 13.792], [-4.587, 0.45, 14.728], [-1.947, 4.214, 14.727], [-4.572, 4.225, 14.733], [-1.962, 0.461, 14.733], [-10.532, 0.451, 15.332], [-3.273, 2.337, 15.367], [-6.869, 0.453, 15.331], [-3.263, 6.101, 15.368], [-6.865, 4.219, 15.352], [-10.535, -3.309, 15.352], [-8.699, -1.427, 16.044], [-8.701, 2.322, 16.058], [-1.063, 6.093, 16.767], [-1.066, 2.338, 16.764], [-5.472, -1.426, 16.765], [-5.474, 2.329, 16.768], [-3.271, 4.217, 17.123], [-3.267, 0.454, 17.123], [-10.054, 0.451, 17.829], [-10.054, -3.313, 17.828], [-7.349, 4.215, 17.832], [-7.348, 0.452, 17.835], [-8.702, -1.432, 18.674], [-8.7, 2.333, 18.68], [-5.107, 4.218, 18.702], [-5.105, 0.452, 18.706], [-1.433, 4.215, 18.703], [-1.432, 0.454, 18.7], [-3.268, 6.098, 19.336], [-3.27, 2.335, 19.34], [-6.51, -1.432, 20.052], [-6.508, 2.336, 20.056], [-0.028, 2.331, 20.053], [-0.028, 6.098, 20.049], [-8.7, 4.217, 20.384], [-8.7, 0.45, 20.381], [-4.63, 4.216, 21.148], [-4.628, 0.453, 21.147], [-1.915, 0.453, 21.144], [-1.915, 4.216, 21.142], [-3.276, 2.334, 21.973], [-3.282, 6.095, 21.966], [-10.532, -3.31, 21.995], [-10.532, 0.453, 21.986], [-6.873, 4.222, 22.0], [-6.869, 0.449, 21.989], [-8.706, -1.428, 22.625], [-8.698, 2.333, 22.623], [-1.08, 2.337, 23.344], [-1.08, 6.098, 23.32], [-5.474, 2.335, 23.35], [-5.473, -1.427, 23.358]]}, "structure_relaxed_in_r2scan": {"lattice_angstrom": [[0.0, 7.528, 0.0], [-10.865, -3.764, 0.0], [2.298, -1.361, 41.071]], "species": ["Cu", "Cu", "Cu", "Cu", "Cu", "Cu", "Si", "Si", "Cu", "Si", "Si", "Cu", "Zr", "Zr", "Zr", "Zr", "Zr", "Zr", "Cu", "Cu", "Se", "Se", "Se", "Se", "Se", "Cd", "Cd", "Cd", "Cd", "Se", "Se", "Se", "Se", "Se", "Cd", "Cd", "Cd", "Cd", "Cd", "Se", "Se", "Se", "Se", "Se", "Cd", "Cd", "Cd", "Cd", "Cd", "Se", "Se", "Se", "Se", "Se", "Cd", "Cd", "Cd", "Cd", "Cd", "Se", "Se", "Se", "Se", "Se", "Cd", "Cd", "Cd", "Cd", "Cd", "Se", "Se", "Se", "Se", "Se", "Cd", "Cd", "Cd", "Cd", "Cd", "Se", "Se", "Se", "Se", "Se", "Cd", "Cd", "Cd", "Cd", "Cd", "Se", "Se", "Se", "Se", "Se", "Se", "Zr", "Zr", "Zr", "Zr", "Zr", "Zr", "Cu", "Cu", "Cu", "Cu", "Cu", "Cu", "Si", "Cu", "Si", "Cu", "Si", "Si", "Zr", "Zr", "Zr", "Zr", "Zr", "Zr", "Cu", "Cu", "Cu", "Cu", "Cu", "Cu", "Cu", "Cu", "Si", "Si", "Si", "Si", "Zr", "Zr", "Zr", "Zr", "Zr", "Zr", "Cu", "Cu", "Cu", "Cu", "Cu", "Cu", "Cu", "Cu", "Si", "Si", "Si", "Si", "Zr", "Zr", "Zr", "Zr", "Zr", "Zr"], "cartesian_positions_angstrom": [[-5.584, 1.786, -17.409], [-5.565, 5.596, -17.397], [-1.482, 5.57, -16.624], [-9.629, 1.817, -16.635], [-9.623, -1.94, -16.61], [-1.501, 1.824, -16.63], [-3.73, 5.603, -15.789], [-3.806, 1.774, -15.819], [-0.126, 7.459, -15.821], [-7.351, -1.934, -15.781], [-7.356, 1.811, -15.765], [-0.098, 3.707, -15.779], [-5.568, 3.733, -15.086], [-5.523, -0.101, -14.891], [-2.393, 3.58, -14.496], [-2.323, -0.017, -14.415], [-8.841, 3.699, -14.401], [-8.759, -0.086, -14.304], [-0.133, 1.84, -14.165], [-0.367, 5.543, -14.105], [-4.644, 4.16, -12.693], [-6.59, 0.118, -12.507], [-9.149, -2.01, -12.51], [-2.031, 1.9, -12.474], [-9.282, 1.855, -12.507], [-4.034, -0.426, -11.975], [-0.291, 7.481, -11.788], [-6.63, 2.689, -11.729], [-1.866, 4.943, -11.807], [-6.581, 3.709, -9.285], [-2.14, 3.873, -9.344], [-4.353, 0.002, -9.335], [-0.016, 0.037, -9.188], [-8.691, -0.003, -9.435], [-10.79, -1.135, -8.439], [-6.608, -1.207, -8.47], [-8.722, 2.371, -8.407], [-2.212, 6.327, -8.369], [-4.33, 2.555, -8.474], [-10.865, -1.255, -5.757], [-6.519, -1.255, -5.757], [-8.692, 2.509, -5.757], [-2.173, 6.273, -5.757], [-4.346, 2.509, -5.757], [-8.692, 0.0, -4.877], [-4.346, 0.0, -4.877], [-6.519, 3.764, -4.877], [0.0, 0.0, -4.877], [-2.173, 3.764, -4.877], [-8.692, 0.0, -2.212], [-4.346, 0.0, -2.212], [-6.519, 3.764, -2.212], [0.0, 0.0, -2.212], [-2.173, 3.764, -2.212], [-10.865, -1.255, -1.332], [-6.519, -1.255, -1.332], [-8.692, 2.509, -1.332], [-2.173, 6.273, -1.332], [-4.346, 2.509, -1.332], [-10.865, -1.255, 1.332], [-6.519, -1.255, 1.332], [-8.692, 2.509, 1.332], [-2.173, 6.273, 1.332], [-4.346, 2.509, 1.332], [-8.692, 0.0, 2.212], [-4.346, 0.0, 2.212], [-6.519, 3.764, 2.212], [0.0, 0.0, 2.212], [-2.173, 3.764, 2.212], [-8.692, 0.0, 4.877], [-4.346, 0.0, 4.877], [-6.519, 3.764, 4.877], [0.0, 0.0, 4.877], [-2.173, 3.764, 4.877], [-10.865, -1.255, 5.757], [-6.519, -1.255, 5.757], [-8.692, 2.509, 5.757], [-2.173, 6.273, 5.757], [-4.346, 2.509, 5.757], [-10.776, -1.238, 8.405], [-6.613, -1.237, 8.404], [-8.694, 2.542, 8.531], [-2.232, 6.301, 8.42], [-4.29, 2.539, 8.419], [-2.072, 3.774, 9.181], [-4.45, 0.012, 9.177], [-6.462, 3.813, 9.309], [-0.06, 0.048, 9.311], [-8.694, 0.055, 9.555], [-5.161, 4.205, 11.817], [-1.373, 0.442, 11.814], [-5.099, 0.429, 11.84], [-1.434, 4.195, 11.845], [-8.698, -1.214, 11.956], [-8.699, 2.388, 12.239], [-3.253, 2.325, 12.688], [-3.28, 6.088, 12.689], [-0.064, 2.309, 13.491], [-6.47, -1.454, 13.491], [-0.161, 6.13, 13.503], [-6.37, 2.364, 13.503], [-8.698, 0.469, 13.781], [-8.7, 4.186, 13.885], [-4.563, 0.446, 14.713], [-1.97, 4.214, 14.713], [-4.565, 4.23, 14.734], [-1.97, 0.47, 14.735], [-10.557, 0.449, 15.356], [-3.275, 2.34, 15.34], [-6.839, 0.448, 15.358], [-3.26, 6.103, 15.343], [-6.856, 4.209, 15.395], [-10.542, -3.318, 15.395], [-8.699, -1.421, 16.008], [-8.7, 2.297, 16.049], [-1.085, 6.094, 16.758], [-1.084, 2.331, 16.751], [-5.45, -1.437, 16.754], [-5.449, 2.327, 16.759], [-3.268, 4.211, 17.108], [-3.268, 0.453, 17.108], [-10.062, 0.44, 17.839], [-10.058, -3.321, 17.844], [-7.34, 4.21, 17.844], [-7.337, 0.447, 17.84], [-8.701, -1.437, 18.651], [-8.701, 2.325, 18.664], [-5.1, 4.213, 18.713], [-5.098, 0.447, 18.711], [-1.437, 4.21, 18.708], [-1.435, 0.452, 18.711], [-3.266, 6.095, 19.323], [-3.266, 2.331, 19.332], [-6.509, -1.431, 20.048], [-6.509, 2.334, 20.05], [-0.027, 2.33, 20.049], [-0.029, 6.092, 20.048], [-8.699, 4.212, 20.364], [-8.698, 0.44, 20.366], [-4.63, 4.21, 21.15], [-4.628, 0.444, 21.149], [-1.913, 0.451, 21.144], [-1.909, 4.211, 21.142], [-3.273, 2.331, 21.973], [-3.272, 6.09, 21.958], [-10.533, -3.31, 21.996], [-10.523, 0.447, 21.996], [-6.871, 4.218, 22.006], [-6.872, 0.444, 21.999], [-8.7, -1.437, 22.613], [-8.697, 2.332, 22.599], [-1.078, 2.345, 23.342], [-1.065, 6.09, 23.326], [-5.471, 2.328, 23.347], [-5.47, -1.429, 23.357]]}}], "notes_on_the_results": {"notes": ["in cells 1 and 2 the two interfaces together are rich in the semiconductor's anions, as the search could choose among a face's endings and add atoms; a real contact with fewer to draw on could have another barrier", "at electron barriers under 0.16 eV the Fermi level is inside r²SCAN's own conduction band, whose electrons may hold the barrier up", "a negative interface energy may mean that the two crystals gain by reacting, or may come from where a free chemical potential was put in its range. The barrier is that of the arrangements found, and another search could give a different one", "the search could add or remove atoms at the chemical potentials given, as if from a reservoir, and the interface energy includes what that gained; had the two crystals been their only source, with pure elements left over, the same cells would give 1.10 J/m², or less if those elements reacted in turn", "the calculated gap is 0.2 to 0.4 eV narrower than the measured one"]}, "run_times": ["structure search with the learned potential PET-MAD, 2 runs (88 to 155 atoms): 676 to 994 s each on 16 vCPUs (AMD EPYC).", "r²SCAN relaxation in our DFT code, 2 runs (88 to 155 atoms): 83 to 299 s each on 16 vCPUs (AMD EPYC).", "r²SCAN single point in our DFT code (88 atoms): 296 s on 16 vCPUs (AMD EPYC).", "r²SCAN single point in our DFT code (155 atoms): 212 s on 60 vCPUs (Intel Xeon)."]}